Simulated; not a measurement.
{"formula": "Ba5La", "space_group": "P2/m", "property": "Bader charges", "method": {"name": "r²SCAN, with Bader's analysis of the density", "program": "our DFT code", "known_error": "In our tests on over 100 crystals, our DFT code's and VASP's mean charges of an element differed by 0.01 e in the median, and by about 0.3 e at most, in perchlorates, where our DFT code's match a calculation with all the electrons."}, "notes": ["Sites are numbered by element in the order of the structure's list, and are given only where an element's atoms differ by 0.05 e or more.", "A Bader charge is not an oxidation state: in a salt it's usually smaller, and in an alloy it also counts how the atoms share the space.", "Our own script averages the atoms' charges, and gives any maximum of the density on a bond between two like atoms of a non-metal or metalloid to those atoms.", "Electrons between the atoms, as in an electride, count as an atom's unless the density has a maximum there.", "The remaining notes are on the crystal's structure and ground state.", "r²SCAN can give a metal moments that are too large, or that the real one lacks, and can choose the wrong order."], "structure": {"cell": {"a": 11.365, "b": 4.733, "c": 14.154, "beta": 109.16}, "sites": [["Ba", "1a", 0, 0, 0], ["Ba", "1c", 0, 0, 0.5], ["Ba", "2m", 0.3048, 0, 0.3231], ["Ba", "2m", 0.3111, 0, 0.8196], ["Ba", "2n", 0.3348, 0.5, 0.0794], ["Ba", "2n", 0.3435, 0.5, 0.5819], ["La", "2n", 0.0068, 0.5, 0.7603]], "relaxed_in": "r²SCAN", "starting_structure": "a calculated one from the Alexandria database"}, "values": {"mean_charges_e": {"Ba": 0.25, "La": -1.23}, "charges_of_unlike_sites_e": {"Ba1": 0.43, "Ba2": 0.6, "Ba3": 0.19, "Ba4": 0.15, "Ba5": 0.25, "Ba6": 0.12}, "mean_basin_volumes_Å3": {"Ba": 55.5, "La": 81.9}}, "ground_state": {"method": "r²SCAN", "program": "our DFT code", "energy_above_hull_meV_per_atom": 89, "magnetic_order": "antiferromagnetic"}, "notes_on_the_results": {"notes": ["The remaining notes are on the crystal's structure and ground state.", "The crystal's relaxation began in space group Cmmm with 6 atoms in the primitive cell, and didn't keep that symmetry."]}, "run_times": {"this_property": ["Our DFT code, r²SCAN single point with Bader charges, with its SCF unconverged (24 atoms, 132 k-points, spin-polarised): 16 min on 16 vCPUs (AMD EPYC).", "Our DFT code, r²SCAN single point with Bader charges (24 atoms, 132 k-points, spin-polarised): 20 min on 32 vCPUs (AMD EPYC).", "Together these used 15 vCPU-hours."]}}